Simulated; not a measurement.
{"formula": "AgNbF6", "space_group": "P4_2/mcm", "property": "relaxed structure and formation energy", "method": {"name": "r²SCAN", "program": "dft", "known_error": "On oxides and halides in our tests, it missed measured formation enthalpies by 0.07 eV per atom and volumes by 1% on average. Its competing phases and elements may have used one too. Put on one zero, their energies agreed within 0.13 meV per atom in nine of ten, but about one magnetic run in fifty ended in another state."}, "notes": ["A learned potential took the relaxation's first steps, and DFT finished it. No distortion of lower symmetry was looked for, except any that an order of spins or orbitals brings, so the crystal may be unstable against one.", "The hull is built from a list of measured and predicted phases of these elements, in the same method. Most of those were relaxed by a learned potential and then loosely by DFT, which in a few left the potential's cell as it was.", "In our tests the cohesive energies of 22 transition metals missed by 0.4 eV per atom on average, and a compound carries its elements' errors in proportion.", "A label such as F1 counts that element's sites, in the structure's order.", "The formation energy is relative to fcc Ag, bcc Nb and F₂ molecules.", "The relaxed crystal is itself among the listed phases, one from the Materials Project.", "r²SCAN puts Cu's and Ag's filled d levels too high, so such a compound's gap is typically 1 to 2 eV too narrow, and can close."], "values": {"formation_energy_eV_per_atom": -2.86, "energy_above_hull_meV_per_atom": 0, "cohesive_energy_eV_per_atom": 4.68, "band_gap_eV": 3.24, "gap_is_direct": false, "least_direct_gap_eV": 3.26, "density_g_per_cm3": 4.47, "volume_Å3_per_atom": 14.61, "magnetic_order": "none", "dimensions_of_bonding": 3, "is_polar": false, "nearest_neighbours_Å": {"Nb–F": 1.91, "Ag–F": 2.39}, "neighbours": {"Ag": "8 F (4 at 2.39 and 4 at 2.85 Å) [distorted AgF₈ triangular dodecahedron]", "Nb": "6 F at 1.91 Å [NbF₆ octahedron]", "F1": "1 Nb at 1.91 Å and 2 Ag at 2.85 Å", "F2": "1 Nb at 1.91 Å and 1 Ag at 2.39 Å (Nb–F–Ag 160°)"}, "lowest_mixture_of_other_formulas": [{"formula": "NbF5", "space_group": "C2/m", "share_of_atoms": 0.75, "formation_energy_eV_per_atom": -3.339, "structure_is_from": "the Materials Project"}, {"formula": "AgF", "space_group": "P6_3/mmc", "share_of_atoms": 0.25, "formation_energy_eV_per_atom": -1.159, "structure_is_from": "our own calculations"}], "energy_above_that_mixture_meV_per_atom": -66}, "structure": {"cell": {"a": 4.998, "c": 9.356}, "sites": [["Ag", "2b", 0, 0, 0.25], ["Nb", "2c", 0.5, 0.5, 0], ["F", "4i", 0.23, 0.23, 0], ["F", "8o", 0.3076, 0.3076, 0.3573]], "relaxed_in": "r²SCAN", "before_relaxation": {"source": "a calculated one from the Materials Project", "space_group": "P4_2/mcm", "cell": {"a": 5.001, "c": 9.355}, "sites": [["Ag", "2b", 0, 0, 0.25], ["Nb", "2c", 0.5, 0.5, 0], ["F", "4i", 0.2264, 0.2264, 0], ["F", "8o", 0.3053, 0.3053, 0.3554]]}}, "notes_on_the_results": {"notes": ["Through its 8 F, Ag shares edges with 2 Ag, and corners with 8 Nb. Through its 6 F, Nb shares corners with 8 Ag.", "The AgF in the mixture lies 20 meV per atom below a measured form, which is in space group Fm-3m (COD 9008598).", "Another structure of this formula, one from Alexandria in space group P-31c, lies 6 meV per atom above the crystal.", "No moments survive from a start with parallel spins.", "The band gap is indirect, from M to Γ. The least direct gap lies at Γ."]}, "run_times": {"relaxation_and_ground_state": ["r²SCAN single point, 2 runs (16 atoms): 7 s (75 k-points, spin-polarised) and 14 s (192 k-points) on 4 vCPUs (AMD EPYC).", "r²SCAN relaxation (16 atoms, 75 k-points, 5 steps): 8 s on 4 vCPUs (AMD EPYC).", "r²SCAN single point with band energies, 2 runs (16 atoms, 75 k-points): 11 s (bands at 10 k-points) and 15 s (bands at 45 k-points) on 4 vCPUs (AMD EPYC).", "Together these used 3.7 vCPU-minutes."]}}